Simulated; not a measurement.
{"formula": "Ti5Cu", "space_group": "P-62m", "property": "plasma frequency and Fermi velocity", "method": {"name": "r²SCAN", "program": "The DFT code and BoltzTraP2 26.3.1", "known_error": "In our tests on 28 metals, its plasma frequencies missed the measured ones by 13% in the median and were mostly too high, most of all in the magnets Fe and FeSn, at 1.7 and 2.6 times the measured."}, "notes": ["BoltzTraP2 interpolated the bands from 168 irreducible k-points. The sums over the Fermi surface are at 300 K, without spin–orbit coupling. The plasma frequency is Drude's, unscreened. All electrons are taken to have one mean free path λ, which isn't calculated. Correlations that make electrons heavier are left out.", "These are the figures of the magnetic order that is given, and can change much with that order.", "The remaining notes are on the crystal's structure and ground state.", "r²SCAN can give a metal moments that are too large, or that the real one lacks, and can choose the wrong order."], "caution": "The crystal's structure or ground state is in some doubt; see the notes after the results.", "values": {"plasma_frequency_eV": 2.37, "rms_fermi_velocity_1e5_m_per_s": 1.71, "resistivity_times_mean_free_path_1e-16_ohm_m2": 17.7, "lowest_plasma_frequency_eV": 2.06, "highest_plasma_frequency_eV": 2.89, "resistivity_times_mean_free_path_along_best_axis_1e-16_ohm_m2": 13.1, "resistivity_times_mean_free_path_along_worst_axis_1e-16_ohm_m2": 21.6, "spin_polarisation_of_current_percent": -36}, "structure": {"cell": {"a": 4.932, "c": 4.632}, "sites": [["Ti", "2c", "1/3", "2/3", 0], ["Ti", "3g", 0.3162, 0, 0.5], ["Cu", "1a", 0, 0, 0]], "relaxed_in": "r²SCAN", "starting_structure": "a calculated one from the Open Quantum Materials Database"}, "ground_state": {"method": "r²SCAN", "program": "dft", "energy_above_hull_meV_per_atom": 132, "magnetic_order": "ferromagnetic", "kind_of_order_is_decided_in_this_method": false}, "notes_on_the_results": {"notes": ["The plasma frequency is 2.06 eV in the ab plane and 2.89 along c, with a root mean square of 2.37.", "The resistivity times λ is 21.6 × 10⁻¹⁶ Ω m² in the ab plane and 13.1 along c, with a harmonic mean of 17.7.", "The mean plasma frequency is 1.34 eV for the majority spin and 1.95 eV for the minority spin, which add in squares. In these sums the two spins have 0.19 and 1.00 states per eV and atom, with root-mean-square velocities of 2.41 and 1.54 × 10⁵ m/s. With one relaxation time, the current's spin polarisation is 36%, in favour of the minority spin.", "The remaining notes are on the crystal's structure and ground state.", "The magnetic order is undecided, since the lowest states are too close to rank with confidence."]}, "run_times": {"this_property": ["r²SCAN single point with band energies, 3 runs (6 atoms, 1,584 k-points, spin-polarised): from 27 s (bands at 84 k-points) to 63 s (bands at 320 k-points) on 16 vCPUs (Intel Xeon), summing to 2.1 min.", "BoltzTraP2, band interpolation and Boltzmann transport, 2 runs (6 atoms, 14 bands): 8 s (84 irreducible k-points) and 10 s (168 irreducible k-points) on 4 vCPUs (AMD EPYC).", "Together these used 35 vCPU-minutes."]}}